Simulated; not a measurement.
{"fragment": "C2H6", "formula": "C2H6", "face": "Cu(111)", "about": "Part of a network of reactions for the thermal atomic layer deposition of Cu on itself. The slab was cut from the crystal at rev-vdW-DF2's lattice (a = 3.608 Å), and is 6.2 Å thick, with its lowest 50% of atoms held. In rev-vdW-DF2's tests of this slab with Cl, CO and an adatom, a finer k-mesh than the energies' moved an energy of adsorption by up to 0.02 eV (1.4%), a wider cell (where the site was the same) by 0.03 eV (2.2%), and more held layers by 0.04 eV (3.0%), where the percentages are of those energies' mean size.", "method": "Plane-wave PAW DFT. rev-vdW-DF2 made the structures and vibrations, from starts that learned potentials proposed, and r²SCAN+rVV10, optB88-vdW and RPBE are single points on those structures. optB88-vdW is close kin to rev-vdW-DF2, so their agreement shows little, and RPBE has no dispersion, so it binds large fragments too weakly. A star marks what is adsorbed. Each fragment is alone in its cell on a clean face, where a film that grows is crowded and rough. Energies are electronic, with no zero-point energy unless they say so. The slab is Cu64, with its lowest 32 atoms held, in a cell of 0.90 nm² by 25 Å, with a dipole correction. Its k-mesh is 2×2 shifted for structures and 4×4 shifted for energies, which are extrapolated from a Gaussian smearing of 0.2 eV. Each energy had a search for lower electronic states. rev-vdW-DF2's also tested for a magnet, and the other methods have spin only where it found one. Free molecules and solids were relaxed in rev-vdW-DF2 too, in cells and meshes of their own, and each method has one cutoff for them and the slab. Atoms count as bonded within 1.22 times the sum of their covalent radii plus 0.1 Å, and hollows of different stacking aren't told apart. Wavenumbers are with the slab held still, so by the reduced mass the stretch of a bond to one of its atoms is too low, by up to about half where that atom is much the lighter.", "search": "The learned potential PET-MAD relaxed 40 starts, which were made by docking it at random sites. It then tried 16 changes to the lowest. Another learned potential relaxed 96 more starts. DFT relaxed 5 of the proposed structures.", "known_errors": ["Against 9 binding energies of H, O and small molecules on Ru, Rh and Ir, derived from measurements, the mean absolute error was 0.33 eV (29% of the mean size) in rev-vdW-DF2, 0.49 (43%) in r²SCAN+rVV10, 0.33 (29%) in optB88-vdW and 0.29 (25%) in RPBE. In rev-vdW-DF2, all of them were too strong. RPBE's error is mostly that of NH₃ and two alkanes, which it binds too weakly or not at all. In rev-vdW-DF2, 7 differences between them of over 0.2 eV (0.61 on average) were 25% off, and 100% had the right sign. So rev-vdW-DF2 missed our pass mark (0.2 eV and 25%, with differences under 50% off and 85% right in sign). Trends between faces are barely tested. No measured case had a halogen, a precursor or a large ligand, or was on Mo or a compound.", "A random 75 early fragments were searched again, about three times as hard and from another seed. In rev-vdW-DF2 that found a state over 0.1 eV lower (3% of a mean formation energy) in 6 of them, by at most 0.8 eV. The larger ones among them had had about 50 to 65 starts on PET-MAD, where later ones have 112."], "adsorption_energy_eV": {"reaction": "C2H6(g) → C2H6*", "rev-vdW-DF2": -0.2, "r²SCAN+rVV10": -0.28, "optB88-vdW": -0.27, "RPBE": 0.16, "range": "0.44 eV, 193% of their mean size (0.08 eV without RPBE)", "signs": "differ, but only by RPBE's"}, "formation_energy_eV": {"reaction": "2 CH4(g) → C2H6* + H2(g)", "rev-vdW-DF2": 0.51, "r²SCAN+rVV10": 0.53, "optB88-vdW": 0.45, "RPBE": 0.99, "range": "0.54 eV, 87% of their mean size (0.08 eV without RPBE)", "signs": "agree"}, "desorption": {"about": "Whole, by detailed balance with an ideal gas, assuming that every collision sticks with no barrier, on 15 sites a nm². It may react sooner. The adsorbate's atoms vibrate harmonically on a rigid slab, with imaginary modes and those under 50 cm⁻¹ raised to that, which understates the entropy of what is loosely bound.", "°C": [200, 300, 400], "rev-vdW-DF2_zero_point_change_on_adsorbing_eV": 0.0, "free_energy_of_adsorption_at_10_Pa_eV": {"rev-vdW-DF2": [0.71, 0.89, 1.07], "r²SCAN+rVV10": [0.64, 0.82, 1.0], "optB88-vdW": [0.65, 0.83, 1.01]}, "log10_rate_constant_per_s": {"rev-vdW-DF2": [11.8, 12.0, 12.1], "r²SCAN+rVV10": [11.0, 11.3, 11.6], "optB88-vdW": [11.1, 11.4, 11.6], "range": [0.8, 0.7, 0.5]}, "unbound_at_this_structure_or_too_weakly_bound_for_a_rate_in": ["RPBE"]}, "in_rev-vdW-DF2": {"bonded": "no bond to the slab", "bonds_to_the_slab_Å": "none, and the nearest contact is 2.53 Å", "own_bonds_Å": {"C1–H2": 1.1, "C1–H3": 1.11, "C1–H4": 1.1, "C1–C5": 1.52, "C5–H6": 1.1, "C5–H7": 1.1, "C5–H8": 1.1}, "bader_charge_e": -0.03, "bader_charges_e": {"C1": 0.03, "H2": -0.01, "H3": -0.03, "H4": -0.01, "C5": 0.03, "H6": -0.01, "H7": -0.03, "H8": -0.01}, "work_function_eV": {"clean": 5.02, "with_it": 4.82}, "largest_move_of_a_slab_atom_Å": 0.02, "wavenumbers_cm-1": "13i 19 46 55 65 84 305 788 797 985 1165 1176 1354 1362 1428 1432 1442 1443 2879 2898 2965 2967 3002 3009", "structure_Å": "C1 0.00 0.00 3.45; H2 0.98 -0.49 3.54; H3 0.01 0.59 2.52; H4 -0.09 0.71 4.29; C5 -1.14 -1.02 3.45; H6 -2.12 -0.53 3.34; H7 -1.03 -1.73 2.62; H8 -1.16 -1.60 4.39"}, "run_times": ["a search for a fragment's poses with the learned potential PET-MAD (72 atoms): 146 s on 16 vCPUs (AMD EPYC).", "relaxations with a learned potential, and not DFT (72 atoms): 4 s on one shared H100.", "rev-vdW-DF2 relaxation of a slab, 6 runs (64 to 72 atoms): 33 to 1,742 s each on 16 vCPUs (AMD EPYC, Intel Xeon).", "rev-vdW-DF2 single point on a slab, with a search for lower electronic states, 3 runs (64 to 72 atoms): 22 to 356 s each on 16 vCPUs (AMD EPYC).", "r²SCAN+rVV10 single point on a slab, with a search for lower electronic states, 2 runs (64 to 72 atoms): 197 to 210 s each on 16 vCPUs (AMD EPYC).", "optB88-vdW single point on a slab, with a search for lower electronic states, 2 runs (64 to 72 atoms): 73 to 176 s each on 16 vCPUs (Intel Xeon).", "RPBE single point on a slab, with a search for lower electronic states, 2 runs (64 to 72 atoms): 50 to 67 s each on 16 vCPUs (AMD EPYC).", "rev-vdW-DF2 force constants of an adsorbate by finite differences in the DFT code, 2 runs (72 atoms): 464 to 903 s each on 16 vCPUs (AMD EPYC, Intel Xeon)."]}